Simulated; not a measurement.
{"material": "amorphous SiO₂/largely crystalline HfO₂ with an oxide layer of 50% La and 50% Th", "family": "dipole layers between amorphous silica and largely crystalline hafnia", "design": {"dopant": "Th", "codopant": "La", "share": 50}, "added_cations_1e14_per_cm2": {"La": 3.63, "Th": 3.63}, "method": "Learned potentials made this structure. NEP89 quenched the two films, and PET-MAD relaxed them, and then, with every mass set to 25 u, melted the middle of the stack at 5000 K, held it at 3200 K for 4.5 ps, cooled it to 1400 K in 9 ps and then to 100 K, and relaxed it. r²SCAN at 500 eV (PAW, Γ point, dipole correction) then relaxed it for up to 12 steps, towards 0.12 eV/Å. Atoms tagged 0 stayed where the potentials put them, and those tagged 2 moved as one body. The undoped stacks' and crystalline oxides' values were calculated beforehand in the DFT code, with the same PAW files. A threshold shift is the vacuum step of a blank, which is the same stack with a layer of HfO₂, less this stack's.", "check_against_measurements": "This method missed its check: for six elements, differences between mean shifts were 0.32 V off, where 0.25 was allowed and predicting no change gives 0.44. That supports a large change's direction, and not its size. The other quantities are unchecked. No measured shift was compared for Th.", "limits": "There is no silicon channel, gate metal or fixed charge, and the layer was put at the interface by hand. The potentials have no explicit long-range electrostatics. PET-MAD's energies favour large dipoles more than r²SCAN's do, so it probably exaggerates differences between layers. The slab's free faces can set its gap. The melt's height is fixed by an assumed volume for each oxide, which the added thickness mostly repeats.", "note": "This is one small glass. Its step scatters from glass to glass by 0.6 to 1.2 V, depending on the layer, so only the mean of many is a prediction. A state's shares are as the DFT code divides it among the atoms, and another division would give other shares.", "zero_of_the_shifts": "The blank only adds HfO₂ to HfO₂, which should shift nothing, yet its vacuum step lies 0.26 ± 0.05 V from that of the stack with no layer, for an unknown cause. So the zero of these shifts is unsure by about that much, and those from the blank were mostly more negative than the measured ones.", "threshold_shift_of_all_cells_V": {"mean": -0.472, "standard_error": 0.069, "cells": 128, "mean_from_the_stack_with_no_layer": -0.207}, "r2SCAN": {"vacuum_step_hafnia_less_silica_eV": -0.79, "slab_gap_eV": 4.122, "highest_filled_state_shares": {"O": 0.96, "Si": 0.0, "Hf": 0.04, "La": 0.0, "Th": 0.0}, "lowest_empty_state_shares": {"O": 0.33, "Si": 0.01, "Hf": 0.28, "La": 0.18, "Th": 0.21}, "threshold_shift_V": -1.064, "largest_force_left_eV_per_angstrom": 0.223, "dopants": {"La": {"effective_coordination_number": 4.88, "oxygen_bond_angstrom": 2.42, "share_of_its_oxygens_on_Si": 0.67, "share_of_its_oxygens_on_Hf": 0.33}, "Th": {"effective_coordination_number": 6.08, "oxygen_bond_angstrom": 2.347, "share_of_its_oxygens_on_Si": 0.39, "share_of_its_oxygens_on_Hf": 0.7}}, "Si_O_Si_bridges": 41, "oxygens_on_one_Si": 14, "O_O_bonds": 0}, "structure_from_the_learned_potentials": {"cell_angstrom": [10.5, 10.5, 30.0], "elements": "O O O O O O O O O O Si O O Si O Si O Si Si Si O O Si O Si Si O O O O O O O O O Si Si Si Si O O O O Si Si Si Si O O O O O O Si O Si Si Si O Si Si O O O Si O O O O O O O Hf O O Hf O O O Hf Hf O Hf O Hf Hf Hf Hf O Hf O O Hf O O O Hf Hf Hf O O O O O O O O O O O O Hf Hf O Hf Hf O O O Hf O O Hf O O O O O Hf O O O O O O Hf O O Hf O O O O Hf O O La O La Th La O O O La O Th O O O Th O Th O O O", "tags": "0000001010011001100101110011100000010111111100110101001010111010101111111112112222111122112121221122222111122212112212111111212121221221221122221111111111111111111111", "positions_angstrom": [[5.554, 1.892, 6.426], [6.562, 4.452, 5.918], [10.26, 9.547, 7.863], [0.335, 1.472, 8.982], [4.855, 10.169, 7.79], [3.696, 0.195, 5.45], [0.334, 4.425, 13.22], [0.95, 10.071, 5.536], [1.445, 8.512, 12.543], [6.982, 8.707, 7.891], [5.445, 3.518, 6.72], [7.935, 4.062, 12.371], [4.42, 2.184, 11.972], [2.313, 3.588, 6.354], [0.058, 5.784, 8.129], [3.436, 7.317, 9.768], [7.878, 6.393, 13.69], [0.138, 5.9, 6.514], [1.889, 1.726, 8.586], [4.936, 10.307, 14.472], [4.656, 7.613, 8.695], [2.048, 6.847, 9.158], [5.388, 6.135, 11.42], [7.873, 3.6, 9.807], [2.177, 0.62, 5.91], [10.296, 10.442, 9.192], [1.965, 2.848, 12.057], [2.496, 0.282, 12.042], [9.973, 2.877, 11.264], [8.821, 9.131, 5.833], [3.919, 3.954, 6.262], [5.776, 3.847, 8.31], [0.394, 7.495, 6.164], [2.238, 0.575, 7.518], [6.264, 9.827, 5.65], [5.99, 9.169, 11.73], [7.304, 8.705, 6.278], [2.968, 1.734, 11.446], [0.638, 6.115, 9.606], [5.582, 5.139, 12.71], [8.924, 10.473, 10.028], [7.574, 9.42, 12.006], [3.915, 6.129, 10.795], [7.159, 5.039, 13.375], [7.601, 5.665, 6.36], [6.919, 4.729, 9.114], [8.624, 0.156, 11.639], [5.756, 7.595, 11.952], [7.612, 5.646, 7.982], [6.439, 5.693, 10.298], [9.173, 5.46, 5.913], [9.814, 10.304, 12.631], [2.057, 3.175, 7.901], [10.387, 9.056, 6.32], [0.908, 9.738, 10.155], [5.102, 0.3, 6.306], [10.45, 7.0, 16.08], [5.566, 8.991, 8.656], [1.048, 4.811, 10.522], [1.962, 9.408, 11.313], [8.378, 3.024, 11.229], [7.103, 7.134, 5.823], [5.167, 9.943, 12.885], [1.957, 2.213, 5.487], [0.695, 3.838, 11.77], [1.336, 4.87, 6.004], [5.766, 9.55, 10.174], [8.93, 6.949, 16.693], [6.738, 4.139, 14.672], [10.147, 6.978, 10.512], [2.889, 1.643, 9.843], [7.798, 1.572, 11.698], [4.876, 3.105, 19.244], [8.267, 9.805, 20.389], [8.317, 7.014, 20.811], [1.374, 7.274, 23.018], [6.516, 6.993, 18.65], [8.304, 4.505, 20.582], [8.373, 5.908, 24.494], [10.124, 4.609, 24.123], [4.876, 2.025, 23.021], [4.876, 5.905, 24.49], [10.069, 5.58, 20.438], [8.367, 1.785, 20.862], [3.102, 1.823, 16.605], [6.594, 0.395, 20.507], [6.622, 9.858, 24.12], [6.626, 4.612, 24.121], [0.525, 5.469, 15.871], [8.423, 3.004, 19.135], [6.622, 8.385, 22.728], [1.397, 4.533, 20.576], [1.373, 2.023, 23.022], [1.424, 1.738, 20.833], [1.372, 8.714, 24.543], [8.372, 0.656, 24.497], [6.501, 1.247, 16.927], [10.149, 0.339, 20.394], [10.122, 9.859, 24.121], [3.125, 3.134, 22.737], [10.124, 3.135, 22.735], [8.371, 8.714, 24.54], [4.877, 3.465, 24.547], [10.304, 9.553, 18.757], [1.41, 9.72, 20.692], [4.873, 6.97, 20.905], [1.661, 3.298, 17.182], [4.87, 0.656, 24.493], [10.124, 8.385, 22.731], [3.124, 8.386, 22.731], [3.279, 4.416, 18.796], [8.373, 7.273, 23.016], [3.216, 5.773, 20.451], [8.036, 2.619, 17.069], [4.873, 7.273, 23.016], [3.125, 4.609, 24.123], [10.14, 1.76, 18.973], [1.374, 5.904, 24.491], [6.531, 1.736, 18.994], [6.576, 5.773, 20.405], [6.209, 0.78, 14.918], [3.051, 6.986, 18.74], [1.374, 8.26, 19.177], [4.997, 9.793, 19.992], [8.375, 3.466, 24.547], [2.816, 9.621, 18.601], [10.121, 5.856, 22.535], [6.578, 4.317, 18.785], [8.374, 2.022, 23.023], [3.08, 1.842, 18.813], [1.373, 3.463, 24.55], [3.116, 0.607, 22.536], [1.259, 7.665, 16.906], [3.124, 5.858, 22.537], [10.119, 0.607, 22.538], [3.11, 0.339, 20.308], [4.873, 8.713, 24.544], [6.621, 0.607, 22.537], [1.261, 3.067, 19.207], [4.789, 1.745, 20.863], [1.371, 0.654, 24.495], [6.625, 5.857, 22.533], [6.626, 3.136, 22.734], [3.122, 9.86, 24.121], [4.556, 0.417, 17.136], [3.075, 3.535, 15.13], [0.349, 3.244, 15.193], [10.457, 7.931, 14.745], [6.873, 5.367, 16.734], [4.753, 8.722, 17.811], [9.562, 7.742, 12.556], [3.238, 8.687, 10.609], [1.413, 1.08, 15.72], [3.761, 0.982, 14.569], [1.698, 9.559, 14.634], [10.053, 4.236, 18.804], [8.449, 8.266, 18.663], [5.039, 2.875, 16.894], [6.905, 9.835, 17.632], [4.743, 6.312, 16.527], [2.743, 5.54, 16.867], [1.504, 7.055, 20.89], [4.842, 2.952, 13.95], [4.907, 4.464, 20.701], [10.289, 6.921, 19.005], [4.336, 9.042, 15.276]]}, "structure_after_r2SCAN": {"cell_angstrom": [10.5, 10.5, 30.0], "elements": "O O O O O O O O O O Si O O Si O Si O Si Si Si O O Si O Si Si O O O O O O O O O Si Si Si Si O O O O Si Si Si Si O O O O O O Si O Si Si Si O Si Si O O O Si O O O O O O O Hf O O Hf O O O Hf Hf O Hf O Hf Hf Hf Hf O Hf O O Hf O O O Hf Hf Hf O O O O O O O O O O O O Hf Hf O Hf Hf O O O Hf O O Hf O O O O O Hf O O O O O O Hf O O Hf O O O O Hf O O La O La Th La O O O La O Th O O O Th O Th O O O", "tags": "0000001010011001100101110011100000010111111100110101001010111010101111111112112222111122112121221122222111122212112212111111212121221221221122221111111111111111111111", "positions_angstrom": [[5.554, 1.892, 6.426], [6.562, 4.452, 5.918], [10.26, 9.547, 7.863], [0.335, 1.472, 8.982], [4.855, 10.169, 7.79], [3.696, 0.195, 5.45], [0.248, 4.486, 13.231], [0.95, 10.071, 5.536], [1.391, 8.547, 12.474], [6.982, 8.707, 7.891], [5.445, 3.518, 6.72], [8.003, 4.23, 12.263], [4.445, 2.212, 11.884], [2.313, 3.588, 6.354], [0.058, 5.784, 8.129], [3.436, 7.352, 9.77], [7.905, 6.402, 13.804], [0.138, 5.9, 6.514], [1.889, 1.726, 8.586], [4.962, 10.581, 14.397], [4.656, 7.613, 8.695], [2.05, 6.877, 9.165], [5.434, 6.246, 11.396], [7.904, 3.622, 9.765], [2.177, 0.62, 5.91], [10.296, 10.442, 9.192], [1.997, 2.909, 12.059], [2.438, 0.332, 11.992], [10.018, 2.93, 11.222], [8.821, 9.131, 5.833], [3.919, 3.954, 6.262], [5.776, 3.847, 8.31], [0.394, 7.495, 6.164], [2.238, 0.575, 7.518], [6.264, 9.827, 5.65], [6.05, 9.276, 11.734], [7.304, 8.705, 6.278], [2.976, 1.785, 11.417], [0.647, 6.126, 9.601], [5.639, 5.253, 12.676], [8.941, 10.499, 10.053], [7.638, 9.531, 12.054], [3.93, 6.223, 10.851], [7.198, 5.072, 13.349], [7.601, 5.665, 6.36], [6.919, 4.729, 9.114], [8.646, 0.278, 11.644], [5.872, 7.683, 11.939], [7.612, 5.646, 7.982], [6.43, 5.732, 10.259], [9.173, 5.46, 5.913], [9.87, 10.605, 12.651], [2.057, 3.175, 7.901], [10.387, 9.056, 6.32], [0.917, 9.722, 10.112], [5.102, 0.3, 6.306], [10.334, 7.489, 15.947], [5.566, 8.991, 8.656], [1.081, 4.874, 10.567], [1.97, 9.418, 11.268], [8.431, 3.105, 11.196], [7.103, 7.134, 5.823], [5.188, 10.077, 12.832], [1.957, 2.213, 5.487], [0.703, 3.894, 11.82], [1.336, 4.87, 6.004], [5.826, 9.574, 10.157], [8.819, 7.455, 16.574], [6.757, 4.157, 14.597], [10.11, 6.998, 10.445], [2.895, 1.654, 9.822], [7.816, 1.68, 11.681], [4.849, 3.668, 18.986], [8.258, 10.39, 20.199], [8.266, 7.597, 20.569], [1.351, 7.87, 22.778], [6.474, 7.563, 18.383], [8.276, 5.081, 20.37], [8.351, 6.505, 24.254], [10.101, 5.206, 23.883], [4.854, 2.621, 22.781], [4.854, 6.502, 24.25], [10.034, 6.154, 20.22], [8.343, 2.377, 20.636], [2.97, 2.232, 16.449], [6.579, 0.975, 20.274], [6.599, 10.454, 23.88], [6.604, 5.209, 23.881], [0.373, 5.961, 15.685], [8.399, 3.585, 18.942], [6.6, 8.982, 22.488], [1.357, 5.132, 20.399], [1.35, 2.62, 22.782], [1.4, 2.32, 20.632], [1.35, 9.31, 24.303], [8.349, 1.252, 24.258], [6.452, 1.792, 16.747], [10.13, 0.911, 20.164], [10.099, 10.456, 23.881], [3.102, 3.731, 22.497], [10.102, 3.732, 22.495], [8.348, 9.311, 24.3], [4.855, 4.062, 24.308], [10.269, 10.125, 18.525], [1.374, 10.3, 20.469], [4.841, 7.568, 20.647], [1.577, 3.809, 17.005], [4.848, 1.252, 24.253], [10.101, 8.981, 22.491], [3.101, 8.983, 22.491], [3.183, 4.932, 18.605], [8.351, 7.87, 22.776], [3.187, 6.359, 20.204], [8.15, 3.116, 16.816], [4.85, 7.87, 22.776], [3.102, 5.206, 23.883], [10.133, 2.34, 18.755], [1.352, 6.501, 24.251], [6.55, 2.329, 18.771], [6.539, 6.346, 20.152], [6.117, 1.251, 14.716], [3.004, 7.509, 18.452], [1.345, 8.826, 18.93], [4.958, 10.385, 19.832], [8.352, 4.063, 24.308], [2.784, 10.188, 18.39], [10.098, 6.453, 22.296], [6.59, 4.88, 18.538], [8.351, 2.619, 22.783], [3.023, 2.375, 18.608], [1.351, 4.059, 24.311], [3.094, 1.204, 22.296], [1.145, 8.17, 16.7], [3.101, 6.455, 22.297], [10.097, 1.203, 22.298], [3.083, 0.898, 20.104], [4.851, 9.31, 24.304], [6.598, 1.204, 22.297], [1.261, 3.65, 19.058], [4.778, 2.346, 20.62], [1.348, 1.251, 24.255], [6.603, 6.454, 22.293], [6.604, 3.732, 22.494], [3.1, 10.457, 23.881], [4.545, 0.938, 16.966], [3.123, 3.832, 15.048], [-0.199, 3.622, 15.511], [10.216, 8.407, 14.604], [6.783, 5.912, 16.436], [4.734, 9.248, 17.696], [9.57, 7.66, 12.502], [3.271, 8.745, 10.581], [1.192, 1.604, 15.636], [3.617, 1.08, 14.475], [1.158, 10.261, 14.232], [10.042, 4.805, 18.586], [8.416, 8.846, 18.483], [5.013, 3.355, 16.795], [6.902, 10.435, 17.543], [4.648, 6.555, 16.199], [2.641, 5.959, 16.598], [1.51, 7.657, 20.65], [4.744, 3.164, 13.83], [4.89, 5.063, 20.426], [10.248, 7.502, 18.813], [4.84, 9.314, 15.362]]}, "run_times": ["melt and quench of 2 cells with the learned potential PET-MAD, 64 runs (166 atoms): 2,621 to 6,286 s each on 4 vCPUs (AMD EPYC, Intel Xeon).", "r²SCAN relaxation, 128 runs (166 atoms): 142 to 2,035 s each on 16 vCPUs (AMD EPYC, Intel Xeon).", "HSE06 single point, 4 runs (166 atoms): 445 to 639 s each on 16 vCPUs (AMD EPYC)."]}